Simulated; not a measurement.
{"formula": "BaZn2Si2", "space_group": "I4/mmm", "property": "optical response and colour of a metal", "method": {"name": "r²SCAN", "program": "dft", "known_error": "In our tests on 21 metals, its reflectance near 633 nm missed the measured one by 4 percentage points in the median, but by 19 to 28 in copper, TiN and AuAl₂, and in an earlier test by 38 in VN."}, "notes": ["The spectrum is that of independent particles, without local fields or spin–orbit coupling. The free electrons' damping isn't calculated, but taken as 0.1 eV. The transitions between bands are smeared by 0.1 eV, and their lifetimes, which would smooth peaks and dips, are left out.", "A reflectance is a flat surface's at normal incidence, and the colour is that of its mirror reflection in daylight. They and ε are means over polarisations. The film is free-standing and has that mean ε, and the sunlight is AM1.5G. The sphere is far smaller than the wavelength, and a value for a range is a mean over photon energy.", "The lowest plasmon is taken as the first energy at which ε₁ rises through zero with an ε₂ under 2, or under 5 if that zero is sharp. The strongest peak of energy loss can lie far higher. Over 8 eV ε₁ often grazes zero, so the plasmon can be many eV wide, and another zero could have counted. Its energy hasn't been tested against measurement."], "caution": "The crystal's structure or ground state is in some doubt; see the notes after the results.", "values": {"unscreened_plasma_energy_of_free_electrons_eV": 3.9, "least_unscreened_plasma_energy_over_polarisations_eV": 3.16, "polarisation_of_plasmon_and_onset": "across c", "lowest_plasmon_eV": 12.87, "interband_onset_eV": null, "reflectance_percent": {"450 nm": 53, "550 nm": 51, "633 nm": 50, "650 nm": 50}, "permittivity_at_633_nm": {"ε1": 10, "ε2": 22}, "interband_ε2": {"0.5 eV": 14, "0.75 eV": 9.8, "1 eV": 9.4, "1.25 eV": 12, "1.5 eV": 17, "2 eV": 21, "3 eV": 21, "5 eV": 6.5}, "colour_CIELAB": {"L*": 77, "a*": 0, "b*": -3, "C*": 3}, "sunlight_absorbed_by_an_opaque_piece_percent": 49, "daylight_through_a_10_nm_film_percent": 20, "width_of_hyperbolic_range_eV": 0.0, "absorption_of_a_small_sphere_in_water_um2_per_um3": {"400 to 700 nm": 10, "700 to 1350 nm": 5.0}, "mean_interband_ε2_from_800_to_2500_nm": 12}, "structure": {"cell": {"a": 4.497, "c": 10.096}, "sites": [["Ba", "2a", 0, 0, 0], ["Zn", "4d", 0, 0.5, 0.25], ["Si", "4e", 0, 0, 0.3794]], "relaxed_in": "r²SCAN", "starting_structure": "a calculated one from the Materials Project"}, "ground_state": {"method": "r²SCAN", "program": "dft", "energy_above_hull_meV_per_atom": 0, "magnetic_order": "none"}, "notes_on_the_results": {"notes": ["The free electrons' plasma energy is 3.90 eV (4.2 across c and 3.2 along c). The plasmon is given for light polarised across c, where the crystal conducts best. That polarisation's ε₁ first rises through zero at 0.98 eV, but with an ε₂ of 13 that is too damped to count as a plasmon. The lowest zero that is sharp, or has little loss, is the plasmon at 12.87 eV.", "Up to 8 eV, the mean ε₂ of the transitions between bands has a local peak of 23 at 2.8 eV. For light polarised across c, the ε₂ of the transitions between bands is already over 1 at 0.3 eV, the lowest energy that is looked at, so no onset is given. A clear window, in which it stays under 1 just above the plasmon, is looked for only where the plasmon lies under 5 eV.", "At 633 nm, depending on the polarisation, it reflects 48% across c and 54% along c, a contrast of 6 points.", "Between 0.5 and 5 eV, a small sphere of it in water absorbs with its most prominent peak at 0.92 eV, where its cross-section for each volume is 6.1 μm² per μm³ and ε is −2.9 + 13i for the polarisation that absorbs most. By 5 eV that cross-section has risen further, to 79. The sphere's plasmon needs ε₁ near −3.5 and a small ε₂.", "From 0.71 eV to 0.98 eV, ε₁ is negative for one polarisation and positive for another, and that is the widest of several such stretches. But to count as hyperbolic it has to be larger in size than ε₂ in both, and no such range is 0.05 eV wide. Within that stretch it comes nearest at 0.82 eV, where ε is −9.5 + 13i across c and 6.4 + 8.7i along c.", "The remaining notes are on the crystal's structure and ground state.", "Learned potentials relaxed some other structures of this formula and put them higher, and DFT didn't calculate them, so one may still be lower."]}, "run_times": {"this_property": ["r²SCAN single point with independent-particle optics (5 atoms, 600 k-points, 35 empty bands): 2.9 min on 4 vCPUs (Intel Xeon)."]}}